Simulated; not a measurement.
{"property": "binding of a point defect to a dislocation", "host": "Si", "host_structure": "diamond-cubic", "dislocation": "Frank partial of interstitial type", "burgers_vector": "1/3⟨111⟩, 3.14 Å long", "line": "⟨110⟩", "fault_plane": "{111}", "form": "5/7 ring, with every atom fourfold (rings as seen along the line)", "defect": "Mn in place of Si", "series": ["Substitutes for Si, and its vacancy, at the Frank partial of interstitial type in Si, by defect", "Mn in place of Si at the dislocations of Si, by dislocation", "Substitutional Mn at the Frank partial of interstitial type in diamond-cubic elements, by host"], "definition": "The defect's energy in the perfect crystal less that at its best place found at the core, each over the same cell without it, so that a positive value means attraction. The defect is defined by the atoms added and removed, and may take any shape. The main value has the Fermi level at the middle of each method's own gap, and on each side the charge that HSE06 makes stable there, among those found. The cores' own bands keep their filling.", "cell": "A periodic cell of 624 atoms, 15.4 Å long along the line, has two straight dislocations of opposite sign, joined by a ribbon of extrinsic stacking fault. Each lies 19 Å from the nearest other, and the cell was strained to cancel its mean stress, except along the line. One dislocation takes the defect.", "method": "Plane-wave PAW DFT in our DFT code, at 0 K, with no vibrations or spin–orbit coupling. Every run has a cutoff of 330 eV (the middle of its fade, and below the program's default for many elements) and Gaussian smearing of 0.01 eV. r²SCAN relaxed the structures, at its own lattice. The values in HSE06 and a dielectric-dependent r²SCAN hybrid (8.5% exact exchange, which is 1/ε∞ in r²SCAN) are single points on those. Each supercell's energy follows our DFT code's search for lower electronic states, magnetic ones included. The reference is a perfect supercell of 576 atoms with the same length along the line. Forces are under 0.02 eV/Å, at the k-point (¼, ¼, ¼). Charged cells have Kumagai and Oba's correction, with r²SCAN's static permittivity (a mean of 11.7), and the two cells are aligned by the potential at the atoms farthest from the cores. A charge counts only where our own test finds its carriers bound to the defect, and not spread through the cell or along a core. A carrier that only a hybrid's own relaxation would trap is missed.", "search": "At the core the learned potential PET-OMat made 66 relaxations, from unlike sites and from random leaps. At each charge of the main search another learned potential relaxed 46 starts. DFT relaxed 16 structures: the lowest of those and some sites picked for their strain or bonding, and at other charges its own lowest and some with a bond opened. The perfect crystal was searched likewise, with 5 in DFT.", "known_errors": "This kind of calculation missed its small check against measurements. In Si, r²SCAN binds neutral O 44% and neutral B 90% more strongly than measured, and neutral Au 53% more weakly, though measurements average over sites. A weaker check of sites, mostly against images of nitride alloys, passed with 9 of 10: in eight cases in GaN, AlN and diamond (four from one experiment) r²SCAN puts the solute on the observed side of the core, as its size alone would, and in GaN it picks the dislocation that gathers more Al, but not the one that gathers more Mg. Binding energies in other hosts, and the charge levels, are unchecked. In 15 repeats, a cell with 1.8 times the atoms changed r²SCAN's binding by 0.025 eV (3%) on average, and by up to 0.08 eV (20%) for a charged dopant in GaAs. In 5, a longer line changed it by 0.016 eV (1%) on average. In 29 random cases, two searches from different seeds, one twice as wide and neither with exchanges of atoms, gave main values within 0.05 eV in 25. For a vacancy and an interstitial in SiC they differed by 0.6 and 0.7 eV (19 and 66%). In 6 cases the energy at some charge differed by over 0.1 eV, so the other charges and the levels are less sure. On 67 bindings in 14 semiconductors, r²SCAN in VASP differed by 0.024 eV (2%) on average, and at most by 0.18 eV (43%), for Cu in InP. That leaves out five in which VASP ended in another spin state, and those in which it gave no value. In 58 tests of r²SCAN, PBEsol and RPBE on small cells, these settings gave forces within 0.5% of those at 600 eV with the default cores.", "charge": {"at_the_core": 0, "in_the_perfect_crystal": 0}, "binding_energy_eV": {"r²SCAN": 1.79, "HSE06": 2.14, "dielectric-dependent r²SCAN hybrid": 1.97}, "agreement": "All find attraction. They span 0.35 eV, or 18% of their mean size.", "by_charge": {"+1": {"r²SCAN at the core": "6 Si at 2.40–2.95 Å, 4.0 μB, but not stable while the clean core is neutral, so the core itself may hold these carriers", "r²SCAN in the perfect crystal": "4 Si at 2.42 Å, 2.0 μB"}, "0": {"r²SCAN at the core": "6 Si at 2.44–2.87 Å, 5.0 μB", "r²SCAN in the perfect crystal": "4 Si at 2.41 Å, 3.0 μB", "binding_eV": {"r²SCAN": 1.79, "HSE06": 2.14}}, "−1": {"r²SCAN at the core": "5 Si at 2.40–2.88 Å, 4.0 μB", "r²SCAN in the perfect crystal": "4 Si at 2.40–2.41 Å, 4.0 μB", "binding_eV": {"r²SCAN": 1.94, "HSE06": 2.07}}, "−2": {"r²SCAN at the core": "not calculated", "r²SCAN in the perfect crystal": "4 Si at 2.40 Å, 5.0 μB, and metastable, as freeing carriers to a band gains 0.11 eV"}}, "charge_levels": {"about": "Transitions between the charges that count, in eV above the perfect crystal's valence edge, so with no shallow, hydrogen-like ones. HSE06 has only the charges that r²SCAN makes stable in or near its gap, at the core or in the crystal. The core's are given only within the window in which the clean core stays neutral, as judged by the clean array's bands and by opening a bond to trap two carriers.", "r²SCAN": {"crystal's_gap": 0.77, "in_the_perfect_crystal": {"+1/0": 0.17, "0/−1": 0.51}, "window": [0.16, 0.42], "at_the_core": {"0/−1": 0.35}, "binding_eV_with_the_Fermi_level_at_the_window's_ends": [1.78, 1.85]}, "HSE06": {"crystal's_gap": 1.15, "in_the_perfect_crystal": {"+1/0": 0.26, "0/−1": 0.61, "−1/−2": 1.0}, "window": [0.19, 0.8], "at_the_core": {"0/−1": 0.67}, "binding_eV_with_the_Fermi_level_at_the_window's_ends": [2.06, 2.07]}}, "by_place": {"about": "r²SCAN's binding at each unlike place that it relaxed, with the charge 0 there and in the perfect crystal.", "columns": ["x from the core's middle (Å)", "y", "the clean site's volume (% over the crystal's)", "nearest atoms", "binding (eV)"], "rows": [[-1.6, -1.0, 5.0, "6 Si at 2.44–2.87 Å, with 5 μB, for 3 in the crystal", 1.79], [-0.3, -0.5, -2.9, "6 Si at 2.37–2.84 Å", 1.52], [-2.6, 0.0, 4.7, "5 Si at 2.36–2.64 Å", 1.51], [0.1, 1.0, -3.9, "5 Si at 2.36–2.88 Å", 1.44], [-2.6, 2.3, 10.2, "4 Si at 2.50–2.57 Å", 0.93], [2.1, 1.0, -11.9, "6 Si at 2.39–2.65 Å", 0.87], [8.2, 10.2, 0.0, "4 Si at 2.40–2.43 Å", 0.11, "between the dislocations"]]}, "structures_in_r²SCAN": {"about": "Of the main states. Atoms are given in Å from the guest, with z along the line, and at the core y normal to {111}. The crystal's nearest neighbours are 2.36 Å apart. A Löwdin charge depends on its basis, and suits only a comparison of the two places.", "clean_core": {"period_ang": 3.85, "in_7.70_ang_of_line": {"rings_of_3_4_5_or_7_atoms": {"5": 4, "7": 6}, "atoms_without_their_four_usual_neighbours": {}}, "shortest_and_longest_bonds_ang": {"Si–Si": [2.26, 2.54]}, "least_and_greatest_bond_angle_deg": [86, 133]}, "at_the_core": {"ang_from_the_core's_middle": 1.9, "side": "away from the extra half-plane (stretched)", "clean_site's_Voronoi_volume_percent_over_the_crystal's": 5.0, "clean_site's_neighbours": {"Si": 4}, "electron's_potential_energy_at_the_clean_site_over_the_far_atoms'_eV": -0.25, "nearest_atoms": "6 Si at 2.44–2.87 Å", "ang_off_its_site": 0.63, "host_atoms_that_moved_over_0.3_bonds": 0, "Lowdin_charge_e": 0.96, "moment_added_to_the_cell_muB": 5.0, "guest's_Hirshfeld_moment_muB": 4.08, "atoms": ["Mn 0.00 0.00 0.00", "Si -1.51 1.05 -1.60", "Si 1.58 0.74 1.78", "Si -0.10 -2.56 0.13", "Si -0.94 1.00 2.32", "Si 2.07 1.89 -0.27", "Si 1.63 0.58 -2.29", "Si -0.40 -0.12 -3.34", "Si 3.27 -1.00 1.83", "Si -3.35 0.12 2.11", "Si -2.41 -3.19 0.13", "Si -3.67 0.15 -1.73", "Si 3.36 -1.03 -2.09", "Si 0.81 -3.67 -1.77", "Si -1.30 3.49 -1.86", "Si -1.17 3.48 2.08", "Si 0.80 -3.60 2.07"]}, "in_the_perfect_crystal": {"nearest_atoms": "4 Si at 2.41 Å", "ang_off_its_site": 0.03, "host_atoms_that_moved_over_0.3_bonds": 0, "Lowdin_charge_e": 0.85, "moment_added_to_the_cell_muB": 3.0, "guest's_Hirshfeld_moment_muB": 3.49, "relaxation_volume_from_the_cell's_pressure_ang3": 2.8, "atoms": ["Mn 0.00 0.00 0.00", "Si 0.04 2.40 -0.11", "Si 1.06 -0.88 1.97", "Si -2.25 -0.87 0.05", "Si 1.14 -0.74 -2.00", "Si -1.09 3.09 1.86", "Si 3.28 -0.03 1.88", "Si -3.29 -0.02 -1.91", "Si 1.10 -3.12 -1.92", "Si -0.02 -0.03 3.86", "Si 2.25 3.16 -0.04", "Si -3.36 -0.03 1.94", "Si 3.36 0.00 -1.97", "Si 0.00 0.00 -3.90", "Si -1.12 3.17 -1.99", "Si -2.24 -3.20 0.01", "Si 1.11 -3.21 1.94"]}}, "run_times": ["r²SCAN relaxation of the host alone in the dipole's cell, with a search for lower electronic states, in our DFT code (624 atoms): 403 s on 32 vCPUs (AMD EPYC).", "a search of a defect's sites and shapes, with the learned potential PET-OMat, 2 runs (576 to 624 atoms): 196 to 197 s each on 16 vCPUs (AMD EPYC, Intel Xeon).", "r²SCAN relaxation of the defect in the dipole's cell, with a search for lower electronic states, in our DFT code, 6 runs (624 atoms): 839 to 1,363 s each on 32 vCPUs (AMD EPYC).", "relaxations with a learned potential, and not DFT, 7 runs (576 to 624 atoms): 5 to 13 s each on one shared H100.", "r²SCAN relaxation of the defect in the dipole's cell, with a search for lower electronic states, in our DFT code, 10 runs (624 atoms): 54 to 83 s each on one H100.", "HSE06 single point of the defect in the dipole's cell, with a search for lower electronic states, in our DFT code, 3 runs (624 atoms): 82 to 124 s each on one H100.", "HSE06 single point of the host alone in the dipole's cell, with a search for lower electronic states, in our DFT code (624 atoms): 51 s on one H200.", "r²SCAN relaxation of carriers that the clean core traps, in the dipole's cell, with a search for lower electronic states, in our DFT code, 2 runs (624 atoms): 420 to 443 s each on 32 vCPUs (AMD EPYC).", "dielectric-dependent r²SCAN hybrid single point of the defect in the dipole's cell, with a search for lower electronic states, in our DFT code (624 atoms): 128 s on one H100.", "dielectric-dependent r²SCAN hybrid single point of the host alone in the dipole's cell, with a search for lower electronic states, in our DFT code (624 atoms): 70 s on one H100.", "r²SCAN relaxation of the host alone in the perfect supercell, with a search for lower electronic states, in our DFT code (576 atoms): 321 s on 32 vCPUs (AMD EPYC).", "r²SCAN relaxation of the defect in the perfect supercell, with a search for lower electronic states, in our DFT code, 2 runs (576 atoms): 1,828 to 3,883 s each on 32 vCPUs (Intel Xeon).", "r²SCAN relaxation of the defect in the perfect supercell, with a search for lower electronic states, in our DFT code, 3 runs (576 atoms): 46 to 98 s each on one H100.", "HSE06 single point of the defect in the perfect supercell, with a search for lower electronic states, in our DFT code, 4 runs (576 atoms): 85 to 153 s each on one H100.", "HSE06 single point of the host alone in the perfect supercell, with a search for lower electronic states, in our DFT code (576 atoms): 47 s on one H100.", "dielectric-dependent r²SCAN hybrid single point of the defect in the perfect supercell, with a search for lower electronic states, in our DFT code (576 atoms): 96 s on one H100.", "dielectric-dependent r²SCAN hybrid single point of the host alone in the perfect supercell, with a search for lower electronic states, in our DFT code (576 atoms): 56 s on one H200."]}